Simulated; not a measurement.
{"formula": "V4Mo3Cr", "space_group": "P4/mmm", "property": "optical response and colour of a metal", "method": {"name": "r²SCAN", "program": "dft", "known_error": "In our tests on 21 metals, its reflectance near 633 nm missed the measured one by 4 percentage points in the median, but by 19 to 28 in copper, TiN and AuAl₂, and in an earlier test by 38 in VN."}, "notes": ["The spectrum is that of independent particles, without local fields or spin–orbit coupling. The free electrons' damping isn't calculated, but taken as 0.1 eV. The transitions between bands are smeared by 0.1 eV, and their lifetimes, which would smooth peaks and dips, are left out.", "A reflectance is a flat surface's at normal incidence, and the colour is that of its mirror reflection in daylight. They and ε are means over polarisations. The film is free-standing and has that mean ε, and the sunlight is AM1.5G. The sphere is far smaller than the wavelength, and a value for a range is a mean over photon energy. The dip is the lowest clear local minimum from 390 to 750 nm, and its place is only rough.", "These are the figures of the magnetic order that is given, and can change much with that order. The plasma energy and colour can be far off if the moments are false.", "The lowest plasmon is taken as the first energy at which ε₁ rises through zero with an ε₂ under 2, or under 5 if that zero is sharp. The strongest peak of energy loss can lie far higher. Over 8 eV ε₁ often grazes zero, so the plasmon can be many eV wide, and another zero could have counted. Its energy hasn't been tested against measurement.", "The remaining notes are on the crystal's structure and ground state.", "r²SCAN puts the magnetic metals Cr, Fe and Co too low in energy beside many of their compounds, so one that has been made can seem unstable, most of all where that element is among its competing phases.", "r²SCAN can give a metal moments that are too large, or that the real one lacks, and can choose the wrong order."], "caution": "The crystal's structure or ground state is in some doubt; see the notes after the results.", "structure": {"cell": {"a": 3.03, "c": 12.145}, "sites": [["V", "2g", 0, 0, 0.1269], ["V", "2g", 0, 0, 0.3799], ["Mo", "1c", 0.5, 0.5, 0], ["Mo", "2h", 0.5, 0.5, 0.2535], ["Cr", "1d", 0.5, 0.5, 0.5]], "relaxed_in": "r²SCAN", "starting_structure": "a calculated one from the Alexandria database"}, "values": {"unscreened_plasma_energy_of_free_electrons_eV": 6.42, "least_unscreened_plasma_energy_over_polarisations_eV": 5.26, "polarisation_of_plasmon_and_onset": "across c", "lowest_plasmon_eV": 11.2, "interband_onset_eV": null, "reflectance_percent": {"450 nm": 58, "550 nm": 60, "633 nm": 57, "650 nm": 57}, "permittivity_at_633_nm": {"ε1": 3.8, "ε2": 29}, "dip_in_reflectance": {"wavelength_nm": 410, "reflectance_percent": 56}, "interband_ε2": {"0.5 eV": 85, "0.75 eV": 47, "1 eV": 34, "1.25 eV": 32, "1.5 eV": 28, "2 eV": 29, "3 eV": 24, "5 eV": 13}, "colour_CIELAB": {"L*": 82, "a*": -2, "b*": 1, "C*": 3}, "sunlight_absorbed_by_an_opaque_piece_percent": 35, "daylight_through_a_10_nm_film_percent": 14, "width_of_hyperbolic_range_eV": 0.0, "absorption_of_a_small_sphere_in_water_um2_per_um3": {"400 to 700 nm": 9.5, "700 to 1350 nm": 4.3}, "mean_interband_ε2_from_800_to_2500_nm": 41}, "ground_state": {"method": "r²SCAN", "program": "dft", "energy_above_hull_meV_per_atom": 34, "magnetic_order": "ferrimagnetic", "kind_of_order_is_decided_in_this_method": false}, "notes_on_the_results": {"notes": ["The free electrons' plasma energy is 6.42 eV (6.9 across c and 5.3 along c). The plasmon is given for light polarised across c, where the crystal conducts best. That polarisation's ε₁ first rises through zero at 1.72 eV, but with an ε₂ of 27 that is too damped to count as a plasmon. The lowest zero that is sharp, or has little loss, is the plasmon at 11.20 eV.", "Up to 8 eV, the mean ε₂ of the transitions between bands has a local peak of 4.3 at 7.6 eV. For light polarised across c, the ε₂ of the transitions between bands is already over 1 at 0.3 eV, the lowest energy that is looked at, so no onset is given. A clear window, in which it stays under 1 just above the plasmon, is looked for only where the plasmon lies under 5 eV.", "The absorption of a small sphere of it in water has no strong, clear peak between 0.5 and 5 eV, but rises to 28 μm² per μm³ by 5 eV. The sphere's plasmon needs ε₁ near −3.5 and a small ε₂.", "From 2.64 eV to 2.98 eV, ε₁ is negative for one polarisation and positive for another, and that is the widest of several such stretches. But to count as hyperbolic it has to be larger in size than ε₂ in both, and no such range is 0.05 eV wide. Within that stretch it comes nearest at 2.76 eV, where ε is −1.6 + 24i across c and 0.53 + 25i along c.", "The remaining notes are on the crystal's structure and ground state.", "The magnetic order is undecided, since the lowest states are too close to rank with confidence."]}, "run_times": {"this_property": ["r²SCAN single point with independent-particle optics (8 atoms, 784 k-points, 132 bands, k·p interpolation between the k-points, spin-polarised): 4.0 min on 4 vCPUs (AMD EPYC)."]}}